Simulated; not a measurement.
{"formula": "LaAuAsF", "space_group": "P4/nmm", "property": "plasma frequency and Fermi velocity", "method": {"name": "r²SCAN", "program": "The DFT code and BoltzTraP2 26.3.1", "known_error": "In our tests on 28 metals, its plasma frequencies missed the measured ones by 13% in the median and were mostly too high, most of all in the magnets Fe and FeSn, at 1.7 and 2.6 times the measured."}, "caution": "Some of these results are doubtful; see the notes after them.", "values": {"plasma_frequency_eV": null, "rms_fermi_velocity_1e5_m_per_s": null, "resistivity_times_mean_free_path_1e-16_ohm_m2": null}, "structure": {"origin_choice": 2, "cell": {"a": 4.162, "c": 8.77}, "sites": [["La", "2c", 0.25, 0.25, 0.3199], ["Au", "2a", 0.75, 0.25, 0], ["As", "2c", 0.25, 0.25, 0.7967], ["F", "2b", 0.75, 0.25, 0.5]], "relaxed_in": "r²SCAN", "starting_structure": "a calculated one from the Alexandria database"}, "ground_state": {"method": "r²SCAN", "program": "dft", "energy_above_hull_meV_per_atom": 45, "magnetic_order": "none"}, "notes_on_the_results": {"notes": ["BoltzTraP2 interpolated the bands from 15840 irreducible k-points. The sums over the Fermi surface are at 300 K, without spin–orbit coupling. The plasma frequency is Drude's, unscreened. All electrons are taken to have one mean free path λ, which isn't calculated. Correlations that make electrons heavier are left out. The figures below failed a check, so they are only a guide, and aren't given as values.", "The plasma frequency is 0.40 eV in the ab plane and 0.09 along c, with a root mean square of 0.33. The root-mean-square velocity is 3.94 × 10⁵ m/s. On their own k-mesh, these sums have 0.005 states per eV and atom at the Fermi level.", "The resistivity times λ is 1400 × 10⁻¹⁶ Ω m² in the ab plane and 19000 along c, with a harmonic mean of 2100. A product of over 999 isn't given as a value, since it is only rough, and the k-mesh's noise can make it far too low.", "With under 0.02 states per eV and atom at the Fermi level the sums are unsure, since the k-meshes may miss or misjudge such small pockets of carriers.", "A plasma frequency under 0.2 eV may be mostly the k-mesh's noise.", "The remaining notes are on the crystal's structure and ground state.", "The ground state's bands, in r²SCAN, touch or overlap only slightly, and that functional can close a real gap."]}, "run_times": {"this_property": ["r²SCAN single point with band energies, 2 runs (8 atoms, 294 k-points): 15 s (bands at 60 k-points) and 30 s (bands at 135 k-points) on 4 vCPUs (AMD EPYC).", "r²SCAN single point with band energies, 19 runs (8 atoms, 294 k-points): from 9 s (bands at 320 k-points) to 41 s (bands at 2,263 k-points) on 16 vCPUs (AMD EPYC), summing to 7.1 min.", "BoltzTraP2, band interpolation and Boltzmann transport, 5 runs (8 atoms, 4 bands): from 3 s (60 irreducible k-points) to 41 s (2,176 irreducible k-points) on 4 vCPUs (AMD EPYC), summing to 61 s.", "BoltzTraP2, band interpolation and Boltzmann transport, 2 runs (8 atoms, 4 bands): 2.4 min (5,796 irreducible k-points) and 24 min (15,840 irreducible k-points) on 32 vCPUs.", "Together these used 16 vCPU-hours."]}}